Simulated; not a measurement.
{"formula": "CsWF7", "space_group": "Pa-3", "property": "refractive index and optical absorption", "method": {"name": "r²SCAN by independent particles, moved to HSE06's gap, without excitons, local fields, phonons or spin–orbit coupling", "program": "dft", "known_error": "In our tests on 54 crystals with direct gaps over 1.2 eV, it missed the refractive index measured below the gap by 3% on average, while Abbe numbers were about a quarter too high, and absorption near the edge was often only half the measured."}, "notes": ["If p, d or f levels of W form a band edge, spin–orbit coupling mixes them, which can brighten a weak or forbidden transition, though not one that parity forbids.", "The onsets share the error of HSE06's gap. We have no test on such crystals, and in our tests on other compounds of early transition metals HSE06 was usually wider than the measured gap, mostly an edge of absorption, by 0.4 to 1.0 eV.", "The remaining notes are on the crystal's structure and ground state.", "The gap of a halide in r²SCAN is typically 25 to 35% too narrow, by our tests."], "caution": "Some of these results are doubtful; see the notes after them.", "values": {"refractive_index_at_long_wavelengths": 1.56, "electronic_permittivity": 2.44, "refractive_index_at_589_nm": 1.58, "abbe_number": 56, "onset_of_direct_absorption_at_1_per_μm_eV": 6.47, "onset_above_band_gap_eV": 0.01, "onset_of_direct_absorption_at_10_per_μm_eV": 7.1, "direct_absorption_at_589_nm_per_μm": 0, "efficiency_of_an_ideal_solar_cell_0.5_μm_thick_by_direct_absorption_percent": 0.0}, "structure": {"cell": {"a": 10.633}, "sites": [["Cs", "4a", 0, 0, 0], ["Cs", "4b", 0.5, 0.5, 0.5], ["W", "8c", 0.223, 0.223, 0.223], ["F", "8c", 0.3251, 0.3251, 0.3251], ["F", "24d", 0.0685, 0.1364, 0.2552], ["F", "24d", 0.1162, 0.1441, 0.7683]], "relaxed_in": "r²SCAN", "starting_structure": "a calculated one from the Materials Project"}, "ground_state": {"method": "r²SCAN", "program": "dft", "energy_above_hull_meV_per_atom": 0, "magnetic_order": "none"}, "notes_on_the_results": {"notes": ["Every transition is moved up by 1.48 eV, which makes the least direct gap 6.47 eV, as in HSE06. That is also its band gap, to within 0.02 eV.", "The transition across r²SCAN's least direct gap, at Γ, is weak: its Kane energy 2|p|²/m is 0.03 eV, as a mean over polarisations. Several states lie at each end, and the Kane energy is summed over those at one end. The first transition at that point whose mean Kane energy is 1 eV or more lies 0.85 eV higher.", "Up to 13 eV, the mean ε₂, smoothed by 0.1 eV, has 7 peaks, of which the lowest in energy and the most prominent are 2.3 at 7.5 eV, 4.0 at 8.1 eV, 2.7 at 11.1 eV and 5.4 at 12.2 eV.", "Spin–orbit coupling, which is left out, narrows the least direct gap by 0.08 eV, and may move the onsets by as much."]}, "run_times": {"this_property": ["HSE06 single point with band energies (72 atoms, 4 k-points, bands at 2 k-points): 27 s on 32 vCPUs (Intel Xeon).", "r²SCAN single point with independent-particle optics (72 atoms, 3×3×3 k-mesh, 569 bands, k·p interpolation between the k-points): 75 s on 16 vCPUs (Intel Xeon).", "r²SCAN single point with independent-particle optics (72 atoms, 3×3×3 k-mesh, 1 k-point for the optics, 186 empty bands): 74 s on 16 vCPUs (Intel Xeon).", "Together these used 54 vCPU-minutes."]}}